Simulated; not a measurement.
{"formula": "NiPaSn2S5", "space_group": "Cmc2_1", "property": "Bader charges", "method": {"name": "r²SCAN+rVV10, with Bader's analysis of the density", "program": "our DFT code", "known_error": "In our tests on over 100 crystals, our DFT code's and VASP's mean charges of an element differed by 0.01 e in the median, and by about 0.3 e at most, in perchlorates, where our DFT code's match a calculation with all the electrons."}, "notes": ["Sites are numbered by element in the order of the structure's list, and are given only where an element's atoms differ by 0.05 e or more.", "A Bader charge is not an oxidation state: in a salt it's usually smaller, and in an alloy it also counts how the atoms share the space.", "Our own script averages the atoms' charges, and gives any maximum of the density on a bond between two like atoms of a non-metal or metalloid to those atoms.", "The values leave out spin–orbit coupling.", "The remaining notes are on the crystal's structure and ground state.", "Few compounds of Pa have been made, so a missing competing phase is likelier than usual.", "r²SCAN+rVV10 can choose the wrong magnetic order, or give one to a crystal that really has none."], "caution": "The crystal's structure or ground state is in some doubt; see the notes after the results.", "structure": {"cell": {"a": 3.961, "b": 16.986, "c": 12.587}, "sites": [["Ni", "4a", 0, 0.0747, 0], ["Pa", "4a", 0, 0.3066, 0.3945], ["Sn", "4a", 0, 0.363, 0.7409], ["Sn", "4a", 0, 0.4205, 0.0734], ["S", "4a", 0, 0.0019, 0.1535], ["S", "4a", 0, 0.1489, 0.3835], ["S", "4a", 0, 0.2008, 0.7494], ["S", "4a", 0, 0.2046, 0.033], ["S", "4a", 0, 0.459, 0.4246]], "relaxed_in": "r²SCAN+rVV10", "starting_structure": "a calculated one from the Alexandria database"}, "values": {"mean_charges_e": {"Ni": 0.5, "Pa": 2.24, "Sn": 1.1, "S": -0.99}, "charges_of_unlike_sites_e": {"S1": -0.97, "S2": -1.01, "S3": -1.04, "S4": -0.98, "S5": -0.94}, "mean_basin_volumes_Å3": {"Ni": 12.6, "Pa": 18.8, "Sn": 23.7, "S": 26.6}}, "ground_state": {"method": "r²SCAN+rVV10", "program": "our DFT code", "energy_above_hull_meV_per_atom": 78, "magnetic_order": "antiferromagnetic"}, "notes_on_the_results": {"notes": ["The remaining notes are on the crystal's structure and ground state.", "Against the structure on which the magnetic orders were first compared, the lowest one's relaxation strains the crystal by up to 1.6% and shifts atoms by up to 0.10 Å.", "The ground state's band edges weren't searched for again with spin–orbit coupling, so its gap with that may be too wide.", "Calculated moments can open a gap as narrow as this crystal's in one that is really a metal, as r²SCAN's do in TaSe₂, though a real gap may also be wider."]}, "run_times": {"this_property": ["Our DFT code, r²SCAN+rVV10 single point with Bader charges (36 atoms, 48 k-points, spin-polarised): 2.6 min on 16 vCPUs (Intel Xeon)."]}}